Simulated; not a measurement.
{"formula": "Zr2TaRh", "space_group": "P4/mmm", "property": "plasma frequency and Fermi velocity", "method": {"name": "r²SCAN", "program": "The DFT code and BoltzTraP2 26.3.1", "known_error": "In our tests on 28 metals, its plasma frequencies missed the measured ones by 13% in the median and were mostly too high, most of all in the magnets Fe and FeSn, at 1.7 and 2.6 times the measured."}, "notes": ["BoltzTraP2 interpolated the bands from 1575 irreducible k-points. The sums over the Fermi surface are at 300 K, without spin–orbit coupling. The plasma frequency is Drude's, unscreened. All electrons are taken to have one mean free path λ, which isn't calculated. Correlations that make electrons heavier are left out."], "structure": {"cell": {"a": 3.294, "c": 6.98}, "sites": [["Zr", "2g", 0, 0, 0.2652], ["Ta", "1c", 0.5, 0.5, 0], ["Rh", "1d", 0.5, 0.5, 0.5]], "relaxed_in": "r²SCAN", "starting_structure": "a calculated one from the Alexandria database"}, "values": {"plasma_frequency_eV": 4.71, "rms_fermi_velocity_1e5_m_per_s": 4.59, "resistivity_times_mean_free_path_1e-16_ohm_m2": 11.1, "lowest_plasma_frequency_eV": 3.31, "highest_plasma_frequency_eV": 5.27, "resistivity_times_mean_free_path_along_best_axis_1e-16_ohm_m2": 9.12, "resistivity_times_mean_free_path_along_worst_axis_1e-16_ohm_m2": 20.1}, "ground_state": {"method": "r²SCAN", "program": "dft", "energy_above_hull_meV_per_atom": 58, "magnetic_order": "none"}, "notes_on_the_results": {"notes": ["The plasma frequency is 5.27 eV in the ab plane and 3.31 along c, with a root mean square of 4.71. On their own k-mesh, these sums have 0.76 states per eV and atom at the Fermi level.", "The resistivity times λ is 9.12 × 10⁻¹⁶ Ω m² in the ab plane and 20.1 along c, with a harmonic mean of 11.1."]}, "run_times": {"this_property": ["r²SCAN single point with band energies, 6 runs (4 atoms, 576 k-points): from 10 s (bands at 105 k-points) to 18 s (bands at 600 k-points) on 4 vCPUs (AMD EPYC), summing to 81 s.", "r²SCAN single point with band energies (4 atoms, 576 k-points, bands at 1,575 k-points): 9 s on 16 vCPUs (AMD EPYC).", "BoltzTraP2, band interpolation and Boltzmann transport, 4 runs (4 atoms): from 5 s (5 bands, 105 irreducible k-points) to 20 s (6 bands, 1,575 irreducible k-points) on 4 vCPUs (Intel Xeon), summing to 37 s.", "Together these used 10 vCPU-minutes."]}}